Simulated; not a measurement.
{"formula": "Sc5AsTe5", "space_group": "C2/m", "property": "electric field gradients and quadrupole couplings", "method": {"name": "r²SCAN+rVV10", "program": "dft", "known_error": "In our tests on 74 crystals, 83 quadrupole couplings of various elements lay typically 10% from the measured ones, and within 25% four times in five, though small ones can be far off."}, "notes": ["The gradients are for atoms at rest. Vzz is the tensor's principal value of largest size. A coupling is the size of eQVzz/h, for the isotope's tabulated quadrupole moment Q (Stone, IAEA, INDC(NDS)-0833, 2021). A site's number counts its element's sites in the structure's order.", "Spin–orbit coupling is left out, which can move the gradients at and beside Te. In our tests it moved some heavy elements' by next to nothing, and Bi's in Bi₂Se₃ by over half."], "caution": "Some of these results are doubtful; see the notes after them.", "values": {"sites": {"Sc1": {"Vzz_1e21_V_per_m2": 0.48, "asymmetry": 0.45, "isotope": "45Sc", "quadrupole_coupling_size_MHz": 2.57, "highest_NQR_line_MHz": 0.539}, "Sc2": {"Vzz_1e21_V_per_m2": 1.45, "asymmetry": 0.5, "isotope": "45Sc", "quadrupole_coupling_size_MHz": 7.7, "highest_NQR_line_MHz": 1.61}, "Sc3": {"Vzz_1e21_V_per_m2": -0.7, "asymmetry": 0.98, "isotope": "45Sc", "quadrupole_coupling_size_MHz": 3.75, "highest_NQR_line_MHz": 0.72}, "As": {"Vzz_1e21_V_per_m2": 5.63, "asymmetry": 0.27, "Vzz_axis": "along b (towards a neighbouring Sc)", "isotope": "75As", "quadrupole_coupling_size_MHz": 42.3, "highest_NQR_line_MHz": 21.4}, "Te1": {"Vzz_1e21_V_per_m2": -10.1, "asymmetry": 0.39}, "Te2": {"Vzz_1e21_V_per_m2": -3.99, "asymmetry": 0.08}, "Te3": {"Vzz_1e21_V_per_m2": -3.22, "asymmetry": 1.0}}}, "structure": {"cell": {"a": 12.867, "b": 5.78, "c": 8.125, "beta": 108.64}, "sites": [["Sc", "2a", 0, 0, 0], ["Sc", "4i", 0.3434, 0, 0.1582], ["Sc", "4i", 0.3462, 0, 0.6857], ["As", "2b", 0, 0.5, 0], ["Te", "2d", 0, 0.5, 0.5], ["Te", "4i", 0.1644, 0, 0.8254], ["Te", "4i", 0.1709, 0, 0.3358]], "relaxed_in": "r²SCAN+rVV10", "starting_structure": "a calculated one from the Alexandria database"}, "ground_state": {"method": "r²SCAN+rVV10", "program": "dft", "energy_above_hull_meV_per_atom": 44, "magnetic_order": "none"}, "notes_on_the_results": {"notes": ["By Löwdin's projections, As's p orbital along the axis of Vzz holds 1.38 electrons, and the two across it 1.41 each on average. These counts move charge from anions to cations, so they compare only between sites with like neighbours, and to about 0.03 electron. In our tests an imbalance of under 0.2 electron followed the gradient poorly.", "At Sc1, Sc2, Sc3, Te1, Te2 and Te3, a coarser mesh of k-points may change the gradient by up to a quarter, or by 0.04 × 10²¹ V/m² where it is small.", "Where the asymmetry is near 1, Vzz's sign and axis say little."]}, "run_times": {"this_property": ["r²SCAN+rVV10 single point with electric field gradients, 2 runs (11 atoms): 14 s (288 k-points) and 22 s (672 k-points) on 16 vCPUs (AMD EPYC).", "r²SCAN+rVV10 single point (11 atoms, 288 k-points): 21 s on 16 vCPUs (AMD EPYC).", "Together these used 15 vCPU-minutes."]}}